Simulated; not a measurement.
{"material": "amorphous Hf₅₅Nb₄₀Zr₅ oxide", "family": "amorphous high-κ oxides", "design": {"base": "Hf", "second": "Zr", "second_percent": 5, "third": "Nb", "third_percent": 40, "fourth": null, "fourth_percent": 0, "nitrogen": 0}, "nominal_atomic_percent": {"Hf": 17.19, "Nb": 12.5, "O": 68.75, "Zr": 1.56}, "method": "One cell of this glass, which learned potentials quenched from the melt and DFT then relaxed. One cell's values scatter about the glass's. Springs kept the hot anions from pairing. So fast a quench leaves more disorder than a real glass has, and the composition may really crystallise or unmix. VASP then calculated the cells in r²SCAN+rVV10 at one k-point, without spin. A cell counts as relaxed if no force is over 0.15 eV/Å. A learned potential proposes how the ions follow a strain or a field, and directions in which it slides are pinned. That can leave one cell's modulus a fifth too high. The moduli are Voigt's averages, an upper bound. Neighbours are counted within 1.32 times the cation's usual distance to its three nearest anions, and their means are over the cations. The mean bond length averages each kind of bond's median. The formation energy is from the elements' crystals and molecules, whose runs had their own cutoff and k-meshes, with no correction. The electrons' responses are plain r²SCAN's. The spectrum is of independent electrons on a finer mesh, with the empty bands raised by HSE06's shift. Tauc's line is fitted where α is 30,000 to 200,000 per cm, and no gap is given where it ends well below the cells' lowest transitions. The index is at 633 nm, from ε∞ in a finite field, with that spectrum's dispersion.", "check_against_measurements": {"summary": "Against measurements on dense films and bulk glasses of oxides and oxynitrides, this method's mean error, and its root-mean-square error in a change, were: density 1% low and 5% (45 cases); Young's modulus 18% low and 21% (29 cases); index 1% high and 3% (34 cases); dielectric constant κ 3% low and 37% (76 cases); Tauc gap 13% low and 23% (31 cases, and 1 with no value). Over amorphous materials of all sorts, they were 1% high and 2% for 50 bond lengths, and 1% high and 13% for 53 coordination numbers. No formation energy or thermal conductivity was compared.", "properties": {"density": {"bar": "met", "least_change_taken_as_resolved": "12%"}, "Young's modulus": {"bar": "missed, with an error in a change of 21% (23% among films), against a bar of 11% and 64% for predicting no change", "least_change_taken_as_resolved": "26%"}, "refractive index": {"bar": "missed, with an error in a change of 4.1% among films, against a bar of 3.5% and 19% for predicting no change", "least_change_taken_as_resolved": "7%"}, "dielectric constant κ": {"bar": "missed, with an error in a change of 37% (45% among films), against a bar of 15% and 90% for predicting no change", "least_change_taken_as_resolved": "57%"}, "Tauc gap": {"bar": "missed, with an error in a change of 23%, against a bar of 9% and 39% for predicting no change", "least_change_taken_as_resolved": "26%"}, "mean bond length": {"bar": "missed, with an error in a change of 2.7% among films, against a bar of 2% and 22% for predicting no change", "least_change_taken_as_resolved": "4%"}, "mean coordination number": {"bar": "missed, with an error in a change of 13% (15% among films), against a bar of 10% and 69% for predicting no change", "least_change_taken_as_resolved": "17%"}}}, "atoms_in_the_cell": {"Hf": 17, "Nb": 14, "O": 71, "Zr": 1}, "density_g_per_cm3": 7.359, "youngs_modulus_gpa": 144.762, "mean_coordination": 6.531, "mean_bond_length_angstrom": 2.078, "formation_energy_ev_per_atom": -3.333, "static_dielectric_constant": 21.911, "refractive_index": 2.235, "tauc_gap_ev": 4.234, "bulk_modulus_gpa": 119.2, "shear_modulus_gpa": 55.781, "electronic_dielectric_constant": 4.783, "hse06_gap_between_levels_at_gamma_ev": 4.039, "failures": [], "structure_from_the_learned_potential": {"cubic_cell_side_angstrom": 10.837, "positions_angstrom": {"Hf": [[7.64, 5.088, 7.277], [2.086, 0.004, 7.586], [2.077, 2.915, 9.927], [10.088, 7.752, 9.6], [0.488, 2.81, 1.863], [6.947, 6.659, 9.965], [5.524, 1.745, 6.826], [3.658, 4.247, 5.867], [5.118, 3.852, 9.522], [2.076, 7.215, 7.194], [6.829, 1.087, 9.868], [1.448, 9.082, 4.585], [9.826, 3.9, 10.009], [4.444, 7.7, 4.925], [0.266, 4.341, 6.898], [3.639, 0.764, 4.387], [7.494, 3.853, 1.497]], "Nb": [[1.934, 5.928, 3.192], [9.435, 7.708, 6.31], [0.697, 9.315, 1.5], [8.807, 0.413, 2.364], [0.59, 1.837, 4.906], [9.922, 0.624, 10.138], [4.452, 6.654, 1.204], [4.982, 9.258, 7.9], [8.307, 2.474, 4.659], [1.664, 6.057, 10.521], [7.835, 8.134, 1.94], [6.862, 9.805, 4.627], [3.59, 0.701, 0.65], [6.921, 5.553, 4.153]], "O": [[10.53, 9.58, 10.531], [6.148, 7.645, 0.995], [1.857, 0.374, 5.399], [4.1, 0.737, 2.408], [5.908, 8.214, 9.055], [2.993, 4.719, 4.054], [8.731, 2.142, 9.634], [1.78, 2.018, 3.461], [7.674, 1.537, 6.326], [8.369, 6.803, 8.421], [4.001, 7.104, 2.975], [2.281, 10.075, 0.785], [7.075, 3.901, 5.633], [5.198, 0.129, 10.734], [2.296, 7.129, 4.99], [8.48, 7.772, 0.106], [4.017, 7.538, 6.983], [8.329, 10.645, 9.094], [5.99, 0.093, 8.081], [0.556, 7.464, 0.586], [8.049, 5.007, 10.674], [0.177, 2.158, 10.503], [0.807, 10.282, 3.149], [4.05, 2.443, 10.379], [2.684, 5.567, 1.461], [5.62, 9.033, 6.032], [4.416, 2.52, 5.125], [3.497, 9.486, 4.38], [3.899, 0.481, 6.707], [2.211, 5.216, 6.921], [8.207, 4.231, 3.595], [10.787, 6.393, 6.729], [6.435, 2.797, 0.222], [9.942, 3.244, 5.513], [6.051, 5.101, 2.571], [6.132, 5.399, 8.466], [5.225, 5.682, 5.249], [3.345, 7.406, 0.01], [9.423, 3.372, 1.206], [3.282, 9.514, 8.563], [0.585, 4.703, 2.98], [10.49, 0.622, 1.363], [5.707, 0.4, 4.792], [5.391, 5.412, 0.026], [2.202, 2.116, 1.008], [1.448, 9.056, 6.664], [8.358, 0.287, 4.303], [1.395, 7.397, 9.031], [9.435, 9.251, 2.158], [6.39, 7.892, 3.983], [2.968, 4.847, 9.66], [8.094, 0.46, 0.64], [10.309, 8.32, 4.876], [8.242, 6.64, 2.87], [9.992, 1.96, 3.439], [10.596, 5.81, 9.696], [10.348, 0.603, 5.885], [8.066, 6.392, 5.742], [0.667, 3.515, 8.573], [10.753, 0.407, 8.4], [2.352, 1.078, 9.188], [9.884, 8.82, 7.792], [7.568, 2.038, 2.815], [1.321, 7.901, 2.824], [0.873, 4.313, 0.325], [7.116, 9.858, 2.635], [9.22, 4.221, 7.929], [6.408, 2.587, 8.505], [1.621, 3.024, 5.979], [8.098, 9.307, 6.084], [4.324, 3.352, 7.579]], "Zr": [[9.001, 10.832, 7.193]]}}, "structure_relaxed_by_dft": {"cubic_cell_side_angstrom": 10.787, "positions_angstrom": {"Hf": [[7.577, 5.128, 7.23], [2.045, 10.726, 7.675], [2.036, 2.903, 9.907], [9.988, 7.666, 9.512], [0.481, 2.764, 1.85], [6.871, 6.658, 9.925], [5.499, 1.728, 6.76], [3.549, 4.226, 5.896], [5.085, 3.834, 9.467], [2.182, 7.32, 7.264], [6.844, 1.038, 9.754], [1.449, 9.054, 4.6], [9.721, 3.812, 9.911], [4.444, 7.7, 4.895], [0.268, 4.403, 6.91], [3.575, 0.81, 4.122], [7.427, 3.814, 1.473]], "Nb": [[1.925, 5.895, 3.187], [9.398, 7.729, 6.234], [0.684, 9.233, 1.546], [8.76, 0.441, 2.351], [0.609, 1.828, 4.955], [9.943, 0.512, 10.12], [4.404, 6.612, 1.202], [4.965, 9.299, 7.848], [8.321, 2.525, 4.628], [1.595, 6.024, 10.487], [7.772, 8.112, 1.944], [6.816, 9.841, 4.595], [3.527, 0.629, 0.438], [6.869, 5.546, 4.13]], "O": [[10.55, 9.445, 10.492], [6.086, 7.636, 0.986], [1.982, 0.492, 5.538], [4.13, 0.688, 2.206], [5.922, 8.268, 9.01], [3.022, 4.729, 4.036], [8.746, 2.001, 9.336], [1.826, 1.977, 3.48], [7.64, 1.648, 6.236], [8.302, 6.783, 8.395], [3.956, 7.097, 2.964], [2.254, 9.938, 0.808], [7.017, 3.954, 5.575], [5.093, 0.04, 10.346], [2.335, 7.149, 5.045], [8.432, 7.704, 0.127], [4.14, 7.52, 6.965], [8.369, 10.396, 9.223], [6.392, 0.053, 7.824], [0.513, 7.317, 0.662], [7.997, 4.949, 10.592], [0.131, 2.136, 10.486], [0.868, 10.286, 3.185], [4.006, 2.407, 10.282], [2.669, 5.499, 1.459], [5.608, 9.052, 5.993], [4.258, 2.444, 5.159], [3.486, 9.511, 4.363], [4.02, 0.386, 7.174], [2.21, 5.296, 6.99], [8.192, 4.233, 3.556], [10.723, 6.433, 6.694], [6.414, 2.732, 0.174], [9.938, 3.304, 5.471], [5.998, 5.084, 2.547], [6.063, 5.399, 8.427], [5.204, 5.699, 5.212], [3.306, 7.347, 10.769], [9.337, 3.275, 1.175], [3.146, 9.209, 8.462], [0.592, 4.647, 2.972], [10.487, 0.548, 1.364], [5.624, 0.47, 4.766], [5.363, 5.374, 0.044], [2.192, 2.076, 1.017], [1.362, 9.054, 6.643], [8.336, 0.313, 4.286], [1.301, 7.387, 9.029], [9.396, 9.213, 2.162], [6.363, 7.935, 3.911], [2.939, 4.798, 9.634], [8.073, 0.553, 0.634], [10.254, 8.331, 4.78], [8.212, 6.623, 2.862], [9.995, 1.935, 3.434], [10.546, 5.707, 9.553], [10.263, 0.676, 5.931], [8.008, 6.427, 5.693], [0.655, 3.382, 8.496], [10.75, 0.331, 8.385], [2.304, 0.888, 9.408], [9.795, 8.795, 7.76], [7.52, 2.048, 2.8], [1.325, 7.86, 2.859], [0.833, 4.264, 0.318], [7.087, 9.886, 2.596], [9.149, 4.225, 7.855], [6.351, 2.552, 8.448], [1.625, 3.142, 5.936], [8.069, 9.331, 6.027], [4.285, 3.345, 7.549]], "Zr": [[8.819, 0.043, 7.27]]}}, "run_times": ["melt and quench on the learned potential PET-MAD-S 1.6 (with VASP's single points, to correct its pressure), 6 runs (96 to 103 atoms): 6,189 to 7,467 s each on 4 vCPUs (AMD EPYC).", "r²SCAN+rVV10 relaxation in VASP, 6 runs (96 to 103 atoms): 361 to 1,693 s each on 16 vCPUs (AMD EPYC, Intel Xeon).", "r²SCAN response to a field in VASP, 4 runs (96 to 103 atoms): 2,365 to 3,144 s each on 16 vCPUs (AMD EPYC).", "r²SCAN response to a field in VASP (again, by damped steps, as the Born charges had missed their sum rule) (99 atoms): 2,272 s on 16 vCPUs (Intel Xeon).", "r²SCAN+rVV10 force constants in VASP, 4 runs (96 to 103 atoms): 506 to 964 s each on 16 vCPUs (AMD EPYC, Intel Xeon).", "r²SCAN+rVV10 elastic constants in VASP, 6 runs (96 to 103 atoms): 1,247 to 2,932 s each on 16 vCPUs (AMD EPYC, Intel Xeon).", "HSE06 levels in VASP, 4 runs (96 to 103 atoms): 175 to 349 s each on 16 vCPUs (AMD EPYC, Intel Xeon).", "r²SCAN optical spectrum in VASP, 4 runs (96 to 103 atoms): 988 to 1,386 s each on 16 vCPUs (AMD EPYC, Intel Xeon)."]}